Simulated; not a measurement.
{"formula": "ScPtGa", "space_group": "Pnma", "property": "surface energy and work function", "of": {"face": "(2 1 0)", "termination": "Pt, with Sc at 0.14 Å beneath it as cut"}, "method": {"name": "r²SCAN on a slab", "program": "dft", "known_error": "In our r²SCAN tests, work functions were 0.2 eV too low on average and up to 0.7 (37 faces of 16 crystals), and five elements' mean surface energies within 21% of measurement; compounds' are untested."}, "notes": ["The surface stress is rough: in our test on one face of a metal, it went from 0.8 to 1.9 N/m with the mesh and the thickness.", "The cut breaks 14.9 Sc–Ga (2.97 to 3.06 Å), 14.9 Sc–Pt (2.93 to 3.27 Å), 9.9 Pt–Ga (2.53 to 2.67 Å) and 5.0 Sc–Sc (3.24 Å) bonds per nm², for the two new faces together.", "The slab is bare and stoichiometric. A learned potential (PET-OMat) chose its cut and starting positions, from which r²SCAN relaxed it. A reconstruction may have been missed, and no other thickness was tried.", "The values leave out spin–orbit coupling."], "structure": {"cell": {"a": 6.357, "b": 4.335, "c": 7.514}, "sites": [["Sc", "4c", 0.0094, 0.25, 0.2082], ["Pt", "4c", 0.2681, 0.25, 0.9081], ["Ga", "4c", 0.1874, 0.25, 0.5789]], "relaxed_in": "r²SCAN", "starting_structure": "a calculated one from the Materials Project", "slab": {"atoms": 48, "thickness_A": 10.3, "surface_cell": {"a": 7.51, "b": 10.75, "gamma": 90.0}}}, "values": {"surface_energy_J_per_m2": 1.39, "work_function_eV": 3.95, "tensile_surface_stress_averaged_over_directions_N_per_m": 1.6, "outer_atoms_move_out_from_slab_middle_A": {"Pt": -0.28}}, "ground_state": {"method": "r²SCAN", "program": "dft", "energy_above_hull_meV_per_atom": 0, "magnetic_order": "none"}, "run_times": {"this_property": ["The learned potential PET-OMat, first guess at the structure, which DFT may not use (12 atoms): 12 s on 4 vCPUs (AMD EPYC).", "The learned potential PET-OMat, screening and relaxations of candidate slabs, 3 runs (at most 112 atoms): from 39 s (1 face) to 3.0 min (13 faces) on 16 vCPUs (AMD EPYC), summing to 4.4 min.", "r²SCAN relaxation in a fixed cell (48 atoms, 20 k-points, cell with vacuum, 6 steps): 5 s on one H100 GPU.", "r²SCAN single point, 3 runs: from 2.9 min (12 atoms, 1,053 k-points) to 3.1 min (48 atoms, 48 k-points, cell with vacuum) on 4 vCPUs (Intel Xeon), summing to 9.0 min.", "r²SCAN single point, 3 runs: from 31 s (12 atoms, 1,144 k-points) to 59 s (24 atoms, 117 k-points, cell with vacuum) on 16 vCPUs (Intel Xeon), summing to 2.3 min.", "r²SCAN relaxation in a fixed cell, 2 runs (24 atoms, cell with vacuum, 5 steps): 32 s (45 k-points) and 56 s (54 k-points) on 16 vCPUs (Intel Xeon).", "Together these used 2.8 vCPU-hours and 5 s of an H100.", "These runs were for 3 cuts of its faces together."]}}